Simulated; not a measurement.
{"formula": "ZrTiN2", "space_group": "R-3m", "property": "surface energy and work function", "of": {"face": "(1 0 -1 4)", "termination": "ZrTiN2, with ZrTiN2 at 2.21 Å beneath it as cut"}, "method": {"name": "r²SCAN on a slab", "program": "dft", "known_error": "In our r²SCAN tests, work functions were 0.2 eV too low on average and up to 0.7 (37 faces of 16 crystals), and five elements' mean surface energies within 21% of measurement; compounds' are untested."}, "notes": ["The surface stress is rough: in our test on one face of a metal, it went from 0.8 to 1.9 N/m with the mesh and the thickness.", "The slab is bare and stoichiometric. A learned potential (PET-OMat) chose its cut and starting positions, from which r²SCAN relaxed it. A reconstruction may have been missed, and no other thickness was tried."], "caution": "The crystal's structure or ground state is in some doubt; see the notes after the results.", "values": {"surface_energy_J_per_m2": 1.5, "work_function_eV": 2.36, "tensile_surface_stress_averaged_over_directions_N_per_m": 4.1, "outer_atoms_move_out_from_slab_middle_A": {"N": 0.04, "Zr": -0.06, "Ti": -0.17}}, "structure": {"cell": {"a": 3.129, "c": 15.261}, "sites": [["Zr", "3a", 0, 0, 0], ["Ti", "3b", 0, 0, 0.5], ["N", "6c", 0, 0, 0.2445]], "relaxed_in": "r²SCAN", "starting_structure": "a calculated one from the Materials Project", "slab": {"atoms": 28, "thickness_A": 15.5, "surface_cell": {"a": 3.13, "b": 6.24, "gamma": 90.0}}}, "ground_state": {"method": "r²SCAN", "program": "dft", "energy_above_hull_meV_per_atom": 60, "magnetic_order": "none"}, "notes_on_the_results": {"notes": ["The cut breaks 20.5 Zr–Ti (3.12 Å), 10.2 Ti–N (2.16 Å), 10.2 Ti–Ti (3.13 Å), 10.2 Zr–N (2.26 Å) and 10.2 Zr–Zr (3.13 Å) bonds per nm², for the two new faces together.", "The remaining notes are on the crystal's structure and ground state.", "Learned potentials relaxed some other structures of this formula and put them higher, and DFT didn't calculate them, so one may still be lower."]}, "run_times": {"this_property": ["The learned potential PET-OMat, first guess at the structure, which DFT may not use (4 atoms): 10 s on 4 vCPUs (AMD EPYC).", "The learned potential PET-OMat, screening and relaxations of candidate slabs, 3 runs (at most 112 atoms): from 27 s (1 face) to 56 s (12 faces) on 16 vCPUs (Intel Xeon), summing to 1.9 min.", "r²SCAN relaxation in a fixed cell (28 atoms, 72 k-points, cell with vacuum, 6 steps): 25 s on 16 vCPUs (AMD EPYC).", "r²SCAN single point (28 atoms, 162 k-points, cell with vacuum): 21 s on 16 vCPUs (AMD EPYC).", "r²SCAN single point (4 atoms, 4,860 k-points): 37 s on 4 vCPUs (Intel Xeon 6975P-C).", "r²SCAN relaxation in a fixed cell, 5 runs (cell with vacuum, 6 steps): from 28 s (24 atoms, 84 k-points) to 2.0 min (48 atoms, 42 k-points) on 16 vCPUs, summing to 6.1 min.", "r²SCAN single point, 7 runs: from 22 s (8 atoms, 2,340 k-points) to 98 s (24 atoms, 198 k-points, cell with vacuum) on 16 vCPUs, summing to 6.0 min.", "r²SCAN single point (4 atoms, 4,950 k-points): 63 s on 4 vCPUs (Intel Xeon).", "Together these used 4.1 vCPU-hours.", "These runs were for 6 cuts of its faces together."]}}